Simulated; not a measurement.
{"formula": "K3Ga2Sb2", "space_group": "Immm", "property": "plasma frequency and Fermi velocity", "method": {"name": "r²SCAN+rVV10", "program": "The DFT code and BoltzTraP2 26.3.1", "known_error": "In our tests on 28 metals, its plasma frequencies missed the measured ones by 13% in the median and were mostly too high, most of all in the magnets Fe and FeSn, at 1.7 and 2.6 times the measured."}, "notes": ["BoltzTraP2 interpolated the bands from 420 irreducible k-points. The sums over the Fermi surface are at 300 K, without spin–orbit coupling. The plasma frequency is Drude's, unscreened. All electrons are taken to have one mean free path λ, which isn't calculated. Correlations that make electrons heavier are left out."], "structure": {"cell": {"a": 4.331, "b": 5.411, "c": 20.055}, "sites": [["K", "2a", 0, 0, 0], ["K", "4j", 0.5, 0, 0.1839], ["Ga", "4i", 0, 0, 0.4405], ["Sb", "4j", 0.5, 0, 0.3657]], "relaxed_in": "r²SCAN+rVV10", "starting_structure": "a calculated one from the Alexandria database"}, "values": {"plasma_frequency_eV": 1.6, "rms_fermi_velocity_1e5_m_per_s": 3.61, "resistivity_times_mean_free_path_1e-16_ohm_m2": 73.1, "lowest_plasma_frequency_eV": 0.39, "highest_plasma_frequency_eV": 2.07, "resistivity_times_mean_free_path_along_best_axis_1e-16_ohm_m2": 46.8, "resistivity_times_mean_free_path_along_worst_axis_1e-16_ohm_m2": 875}, "ground_state": {"method": "r²SCAN+rVV10", "program": "dft", "energy_above_hull_meV_per_atom": 0, "magnetic_order": "none"}, "notes_on_the_results": {"notes": ["The plasma frequency is 2.07 eV along a, 1.81 along b and 0.39 along c, with a root mean square of 1.60. On their own k-mesh, these sums have 0.25 states per eV and atom at the Fermi level.", "The resistivity times λ is 46.8 × 10⁻¹⁶ Ω m² along b, 54.0 along a and 875 along c, with a harmonic mean of 73.1."]}, "run_times": {"this_property": ["r²SCAN+rVV10 single point with band energies, 5 runs (7 atoms, 240 k-points): from 9 s (bands at 65 k-points) to 94 s (bands at 320 k-points) on 16 vCPUs (Intel Xeon), summing to 3.0 min.", "BoltzTraP2, band interpolation and Boltzmann transport, 3 runs (7 atoms, 1 band): from 2 s (65 irreducible k-points) to 3 s (420 irreducible k-points) on 4 vCPUs (AMD EPYC), summing to 8 s.", "Together these used 49 vCPU-minutes."]}}